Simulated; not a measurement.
{"formula": "ScTa4Ru5", "space_group": "P4/mmm", "property": "relaxed structure and formation energy", "method": {"name": "r²SCAN", "program": "dft", "known_error": "On alloys and other crystals with few anions or none in our tests, it missed measured formation enthalpies by 0.05 eV per atom and volumes by 1.5% on average. Its competing phases and elements may have used any of our builds. Put on one zero, their energies agreed within 0.13 meV per atom in nine of ten, but about one magnetic run in fifty ended in another state."}, "notes": ["A learned potential took the relaxation's first steps, and DFT finished it. No distortion of lower symmetry was looked for, except any that an order of spins or orbitals brings, so the crystal may be unstable against one.", "The values with spin–orbit coupling rest on a further run, with no atom moved and the spins started along c. All the others leave it out.", "The hull is built from a list of measured and predicted phases of these elements, in the same method. Most of those were relaxed by a learned potential and then loosely by DFT, which in a few left the potential's cell as it was.", "In our tests the cohesive energies of 22 transition metals missed by 0.4 eV per atom on average, and a compound carries its elements' errors in proportion.", "The states at the Fermi level are averaged over about 0.1 eV.", "A label such as Ta1 counts that element's sites, in the structure's order.", "The formation energy is relative to hcp Sc (ferromagnetic in r²SCAN, unlike the real metal; the moments lower that metal by about 40 meV per Sc atom), bcc Ta and hcp Ru.", "Our list of phases has no other structure of this formula, so none was compared.", "The magnetic orders were compared without spin–orbit coupling, which is strong on Ru, and can change which is lowest."], "caution": "Some of these results are doubtful; see the notes after them.", "values": {"formation_energy_eV_per_atom": -0.471, "energy_above_hull_meV_per_atom": 58, "cohesive_energy_eV_per_atom": 7.2, "band_gap_eV": 0.0, "states_at_fermi_level_per_eV_per_atom": 0.74, "unenhanced_sommerfeld_coefficient_mJ_per_K2_per_mol_of_atoms": 1.74, "density_g_per_cm3": 13.34, "volume_Å3_per_atom": 15.86, "magnetic_order": "ferromagnetic", "kind_of_order_is_decided_in_this_method": false, "net_moment_μB_per_formula_unit": 1.42, "formation_energy_with_spin_orbit_eV_per_atom": -0.479, "band_gap_with_spin_orbit_eV": 0.0, "states_at_fermi_level_with_spin_orbit_per_eV_per_atom": 0.75, "dimensions_of_bonding": 3, "is_polar": false, "nearest_neighbours_Å": {"Ta–Ru": 2.69, "Sc–Ru": 2.8}, "neighbours": {"Sc": "8 Ru at 2.80 Å, 2 Ta at 3.17 Å and 4 Sc at 3.17 Å", "Ta1": "8 Ru (4 at 2.69 and 4 at 2.76 Å), 5 Ta (1 at 3.15 and 4 at 3.17 Å) and 1 Sc at 3.17 Å", "Ta2": "8 Ru (4 at 2.72 and 4 at 2.74 Å) and 6 Ta (1 at 3.14, 1 at 3.15 and 4 at 3.17 Å)", "Ru1": "8 Ta at 2.74 Å and 6 Ru (2 at 3.12 and 4 at 3.17 Å)", "Ru2": "4 Ta at 2.69 Å, 4 Sc at 2.80 Å and 5 Ru (1 at 3.09 and 4 at 3.17 Å)", "Ru3": "8 Ta (4 at 2.72 and 4 at 2.76 Å) and 6 Ru (1 at 3.09, 1 at 3.12 and 4 at 3.17 Å)"}, "lowest_mixture_of_other_formulas": [{"formula": "TaRu", "space_group": "P2/m", "share_of_atoms": 0.6, "formation_energy_eV_per_atom": -0.429, "structure_is_from": "our own calculations"}, {"formula": "ScTaRu2", "space_group": "Fm-3m", "share_of_atoms": 0.4, "formation_energy_eV_per_atom": -0.68, "structure_is_from": "the Materials Project"}], "energy_above_that_mixture_meV_per_atom": 58}, "structure": {"cell": {"a": 3.171, "c": 15.774}, "sites": [["Sc", "1a", 0, 0, 0], ["Ta", "2g", 0, 0, 0.2009], ["Ta", "2g", 0, 0, 0.4006], ["Ru", "1d", 0.5, 0.5, 0.5], ["Ru", "2h", 0.5, 0.5, 0.1065], ["Ru", "2h", 0.5, 0.5, 0.3025]], "relaxed_in": "r²SCAN", "before_relaxation": {"source": "a calculated one from the Alexandria database", "space_group": "P4/mmm", "cell": {"a": 3.201, "c": 15.753}, "sites": [["Sc", "1a", 0, 0, 0], ["Ta", "2g", 0, 0, 0.2009], ["Ta", "2g", 0, 0, 0.4002], ["Ru", "1d", 0.5, 0.5, 0.5], ["Ru", "2h", 0.5, 0.5, 0.1069], ["Ru", "2h", 0.5, 0.5, 0.3043]]}}, "notes_on_the_results": {"notes": ["The magnetic order is undecided, since the lowest states are too close to rank with confidence. DFT often gives a metal weak moments that the real one lacks, so this one's may not be real."]}, "run_times": {"relaxation_and_ground_state": ["The learned potential PET-MAD, first guess at the structure, which DFT may not use (10 atoms): 12 s on 4 vCPUs (Intel Xeon).", "r²SCAN single point, 5 runs (10 atoms): from 12 s (50 k-points, spin-polarised) to 3.2 min (256 k-points, spin-polarised, light settings) on 4 vCPUs, summing to 4.7 min.", "r²SCAN single point, 12 runs (spin-polarised): from 12 s (20 atoms, 128 k-points, light settings) to 98 s (40 atoms, 64 k-points, light settings) on 16 vCPUs, summing to 6.0 min.", "r²SCAN relaxation, 5 runs (spin-polarised): from 17 s (10 atoms, 288 k-points, 5 steps) to 2.0 min (20 atoms, 288 k-points, 7 steps) on 16 vCPUs, summing to 4.0 min.", "r²SCAN single point, 2 runs (20 atoms, 128 k-points, spin-polarised, light settings): 29 to 92 s each on 16 vCPUs.", "r²SCAN single point with band energies (10 atoms, 576 k-points, bands at 162 k-points, spin-polarised): 19 s on 16 vCPUs (AMD EPYC).", "r²SCAN single point with density of states (10 atoms, 162 k-points, 1,296-point k-mesh for the density of states, spin-polarised): 11 s on 16 vCPUs (AMD EPYC).", "r²SCAN+SOC single point with density of states (10 atoms, 162 k-points, 1,296-point k-mesh for the density of states): 65 s on 16 vCPUs (Intel Xeon).", "Together these used 4.0 vCPU-hours."]}}